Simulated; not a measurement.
{"formula": "Li2GeSeS2", "space_group": "Cmc2_1", "property": "relaxed structure and formation energy", "method": {"name": "r²SCAN", "program": "dft", "known_error": "On compounds other than oxides and halides in our tests, it missed measured formation enthalpies by 0.06 eV per atom and volumes by 1.6% on average. Its competing phases and elements may have used any of our builds. Put on one zero, their energies agreed within 0.13 meV per atom in nine of ten, but about one magnetic run in fifty ended in another state."}, "notes": ["A learned potential took the relaxation's first steps, and DFT finished it. No distortion of lower symmetry was looked for, except any that an order of spins or orbitals brings, so the crystal may be unstable against one.", "The hull is built from a list of measured and predicted phases of these elements, in the same method. Most of those were relaxed by a learned potential and then loosely by DFT, which in a few left the potential's cell as it was.", "The formation energy is relative to bcc Li, diamond Ge, trigonal Se and orthorhombic S₈.", "Our list of phases has no other structure of this formula, so none was compared.", "The gap in r²SCAN is typically 20 to 30% too narrow, by our tests."], "structure": {"cell": {"a": 11.779, "b": 6.89, "c": 6.373}, "sites": [["Li", "8b", 0.1749, 0.147, 0], ["Ge", "4a", 0, 0.3264, 0.4666], ["Se", "4a", 0, 0.3407, 0.8505], ["S", "8b", 0.1569, 0.1846, 0.3755]], "relaxed_in": "r²SCAN", "before_relaxation": {"source": "a calculated one, made by putting other elements into a structure from the Materials Project or the Crystallography Open Database and relaxing it with the learned potential PET-OMat", "space_group": "Cmc2_1", "cell": {"a": 11.851, "b": 6.956, "c": 6.462}, "sites": [["Li", "8b", 0.175, 0.1492, 0], ["Ge", "4a", 0, 0.3239, 0.4615], ["Se", "4a", 0, 0.3419, 0.8453], ["S", "8b", 0.1577, 0.1812, 0.3737]]}}, "values": {"formation_energy_eV_per_atom": -0.994, "energy_above_hull_meV_per_atom": 0, "cohesive_energy_eV_per_atom": 3.57, "band_gap_eV": 2.59, "gap_is_direct": false, "least_direct_gap_eV": 2.78, "density_g_per_cm3": 2.95, "volume_Å3_per_atom": 21.55, "magnetic_order": "none", "dimensions_of_bonding": 3, "is_polar": true, "nearest_neighbours_Å": {"Ge–S": 2.17, "Ge–Se": 2.41, "Li–S": 2.42}, "neighbours": {"Li": "3 S (1 at 2.42 and 2 at 2.43 Å) and 1 Se at 2.63 Å [LiS₃Se tetrahedron, angles 104 to 115°]", "Ge": "2 S at 2.17 Å (117° apart) and 2 Se at 2.41 and 2.45 Å [GeS₂Se₂ tetrahedron, angles 106 to 117°]", "Se": "2 Ge at 2.41 and 2.45 Å and 2 Li at 2.63 Å", "S": "1 Ge at 2.17 Å and 3 Li (1 at 2.42 and 2 at 2.43 Å)"}, "shortest_distances_of_other_pairs_Å": {"Li–Li": 3.78, "Li–Ge": 3.82, "Ge–Ge": 3.98}, "lowest_mixture_of_other_formulas": [{"formula": "Li4GeS4", "space_group": "Pnma", "share_of_atoms": 0.75, "formation_energy_eV_per_atom": -1.211, "structure_is_from": "the Materials Project"}, {"formula": "GeSe2", "space_group": "P2_1/c", "share_of_atoms": 0.25, "formation_energy_eV_per_atom": -0.317, "structure_is_from": "the Materials Project"}], "energy_above_that_mixture_meV_per_atom": -6}, "notes_on_the_results": {"notes": ["Through its 1 Se and 3 S, Li shares corners with 7 Li (Li–S/Se–Li 102 to 108°) and 5 Ge. Through its 2 Se and 2 S, Ge shares corners with 10 Li and 2 Ge (Ge–Se–Ge 110°).", "The relaxed crystal is itself among the listed phases, one from Alexandria.", "No moments survive from a start with parallel spins.", "The band gap is indirect, from Γ to a point near k = (0, 0.66, 0.32). The least direct gap lies at a point near k = (1, 0.28, 0.29). Here k is in the reciprocal axes of the conventional cell."]}, "run_times": {"relaxation_and_ground_state": ["The learned potential PET-MAD, first guess at the structure, which DFT may not use (12 atoms): 11 s on 4 vCPUs (AMD EPYC).", "r²SCAN single point, 2 runs (12 atoms): 14 s (36 k-points, spin-polarised) and 34 s (160 k-points) on 4 vCPUs.", "r²SCAN relaxation (12 atoms, 36 k-points, 6 steps): 21 s on 4 vCPUs (Intel Xeon).", "r²SCAN single point with band energies, 2 runs (12 atoms, 36 k-points): 12 s (bands at 16 k-points) and 23 s (bands at 57 k-points) on 4 vCPUs.", "Together these used 7.7 vCPU-minutes."]}}